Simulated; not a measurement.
{"formula": "AgAsS2", "space_group": "Cc", "property": "effective masses", "method": {"name": "r²SCAN without spin–orbit coupling or phonons, as the bare bands' conductivity masses, averaged over each edge's carriers at 300 K", "program": "The DFT code and BoltzTraP2 26.3.1", "known_error": "In our tests against HSE06 with spin–orbit coupling, r²SCAN's mean masses were 8% off for the electrons of 12 semiconductors and 13% off for the holes of nine, which were mostly too light."}, "notes": ["A carrier's mass is the harmonic mean over directions.", "The distance to the next band is the least at one k-point, among the states within 0.1 eV of the edge.", "Coordinates of k are in the reciprocal axes of the conventional cell.", "The remaining notes are on the crystal's structure and ground state.", "r²SCAN puts Cu's and Ag's filled d levels too high, so such a compound's gap is typically 0.6 to 1.1 eV too narrow, and can close."], "caution": "The crystal's structure or ground state is in some doubt; see the notes after the results.", "structure": {"cell": {"a": 7.838, "b": 7.603, "c": 6.337, "beta": 115.27}, "sites": [["Ag", "4a", 0, 0.1223, 0], ["As", "4a", 0.0036, 0.3744, 0.5132], ["S", "4a", 0.3304, 0.3427, 0.0483], ["S", "4a", 0.3437, 0.0998, 0.6035]], "relaxed_in": "r²SCAN", "starting_structure": "a calculated one from the Alexandria database"}, "values": {"electron_mass_mₑ": 0.67, "electron_masses_by_direction_mₑ": {"at 13° from the normal to the ab plane": 0.55, "at 13° from a": 0.68, "along b": 0.83}, "electron_density_of_states_mass_mₑ": 1.0, "effective_density_of_conduction_states_at_300_K_per_cm3": 2.5e+19, "conduction_bottom_at": "near k = (0.06, 0, 0.1)", "distance_to_the_next_conduction_band_eV": 0.91, "hole_mass_mₑ": 0.89, "hole_masses_by_direction_mₑ": {"along b": 0.49, "at 16° from a": 1.1, "at 16° from the normal to the ab plane": 2.4}, "hole_density_of_states_mass_mₑ": 1.1, "effective_density_of_valence_states_at_300_K_per_cm3": 2.8e+19, "valence_top_at": "zone-boundary point k = (0, 1, 0)", "distance_to_the_next_valence_band_eV": 0.09}, "ground_state": {"method": "r²SCAN", "program": "dft", "energy_above_hull_meV_per_atom": 27, "magnetic_order": "none"}, "notes_on_the_results": {"notes": ["The remaining notes are on the crystal's structure and ground state.", "The crystal's relaxation began in space group P1 with 8 atoms in the primitive cell, and ended within 0.03 Å of the higher symmetry of space group Cc.", "The crystal lies 27 meV per atom above another structure of this formula, a measured one (COD 9008166) in space group R-3."]}, "run_times": {"this_property": ["r²SCAN single point with band energies, 5 runs (8 atoms, 72 k-points): from 10 s (bands at 255 k-points) to 16 s (bands at 284 k-points) on 16 vCPUs (AMD EPYC), summing to 66 s.", "r²SCAN single point with band energies (8 atoms, 72 k-points, bands at 1 k-point): 8 s on 4 vCPUs (AMD EPYC).", "BoltzTraP2, band interpolation and Boltzmann transport (8 atoms, 6 bands, 669 irreducible k-points): 20 s on 4 vCPUs (AMD EPYC).", "Together these used 19 vCPU-minutes."]}}